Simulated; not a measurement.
{"series": "The residual resistivity of RuAl (CsCl type) with Rh on sites of Ru", "what_changes": "their number", "about": "These values are gathered from the members' own records, and the series may have further members that aren't given here. A pair of members is compared in the methods that have both. The methods disagree on it if two put it in opposite orders, each by more than any stated margin, and it's otherwise too close to tell if one is within that margin. Signs are counted likewise. A percentage is null where the mean size is within the margin. Agreement between methods doesn't show that they're right.", "quantities": [{"quantity": "the residual resistivity, in µΩ·cm", "methods_and_checks": ["The Kubo–Greenwood formula on plane-wave DFT in VASP, with our own extrapolation from an added scattering rate η to none, in three random supercells of about 200 sites, with their atoms at rest after relaxations by a learned potential and then PBEsol. The cells' scatter leaves a value unsure by several per cent or more, in all the methods alike, so close members' order is unsure. We didn't calculate whether a crystal would hold so much disorder. We compared about 680 of our results with about 3 defects for each 100 sites, in PBEsol, with the dilute limit by another method and program, which they needn't match exactly. In hosts with ample carriers, about 530 defects with no spin gave a median of 0.99 times that limit, with four fifths between 0.78 and 1.22 times, and all between 0.3 and 2.5. Another 70 weak scatterers, whose limit is under 5 µΩ·cm, gave 0.8 to 2.3 times, and 34 that were run with spin 0.2 to 1.9. In semimetals and other hosts with few carriers, 46 gave 0.1 to 3.3 times. That leaves out the cases that we call unresolved and ten whose guests lay in another place, and no larger amount was compared. The functionals share these errors, so their spread is no bound on them. This method narrowly passed its lab check on crystals. r²SCAN (or PBEsol, for three with moments) was off by a factor of 1.32 on average, where our limit for passing is 1.35, against the measured residual resistivities of 21 crystals with 2 to 26% of vacancies or solutes. It gave 0.6 to 1.3 times the measured value, but 3.5 times for one nitride whose perfect crystal is unstable. It put in the right order all ten pairs that differ only in amount, and whose measured values differ by over 20%. None had interstitials or exchanged atoms, and none was of NiAl, TiN, Ru, Mo, Rh or Ir."], "members": [{"member": "6.1 for each 100 of all its sites, which is 12% of its Ru sites", "r²SCAN": 4.2, "PBEsol": 4.2, "LDA": 4.2}, {"member": "25.0 for each 100 of all its sites, which is 50% of its Ru sites", "r²SCAN": 12.0, "PBEsol": 12.4, "LDA": 12.4}], "agreement": {"margin": 2.0, "all methods": {"on_each_member's_sign": {"agree": 2, "disagree": 0}, "on_each_pair's_order": {"agree": 1, "disagree": 0}}, "PBEsol against r²SCAN": {"on_each_member's_sign": {"agree": 2, "disagree": 0}, "on_each_pair's_order": {"agree": 1, "disagree": 0}, "mean_difference": 0.2, "mean_absolute_difference_as_percent_of_the_mean_size": 2.5, "mean_absolute_difference_in_changes_between_members_as_percent_of_their_mean_size": 5.1}, "LDA against r²SCAN": {"on_each_member's_sign": {"agree": 2, "disagree": 0}, "on_each_pair's_order": {"agree": 1, "disagree": 0}, "mean_difference": 0.2, "mean_absolute_difference_as_percent_of_the_mean_size": 2.5, "mean_absolute_difference_in_changes_between_members_as_percent_of_their_mean_size": 5.1}}}]}